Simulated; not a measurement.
{"formula": "KPaTiO5", "space_group": "C2/c", "property": "effective masses", "method": {"name": "r²SCAN without spin–orbit coupling or phonons, as the bare bands' conductivity masses, averaged over each edge's carriers at 300 K", "program": "The DFT code and BoltzTraP2 26.3.1"}, "notes": ["A carrier's mass is the harmonic mean over directions.", "The distance to the next band is the least at one k-point, among the states within 0.1 eV of the edge.", "A density-of-states mass gives the effective density of states at 300 K, and can lie under the conductivity mass where a band isn't parabolic.", "Values are capped at 50 mₑ. A heavier mass is only rough, and the interpolation's noise can make it far too light.", "In reality an actinide's 5f bands are much changed by spin–orbit coupling and by correlation, which are left out, so the figures for any edge that is made of them are only a rough guide.", "Coordinates of k are in the reciprocal axes of the conventional cell.", "The remaining notes are on the crystal's structure and ground state.", "Few compounds of Pa have been made, so a missing competing phase is likelier than usual.", "Where empty 5f levels set the gap, that in r²SCAN can be far narrower than a hybrid functional's, and we haven't tested it against measurement.", "With spin–orbit coupling a gap in r²SCAN is usually too narrow, so it needn't be nearer the real one than the gap without."], "caution": "Some of these results are doubtful; see the notes after them.", "values": {"electron_mass_mₑ": "over 50", "electron_masses_by_direction_mₑ": {"at 7° from c": 47, "at 7° from the normal to the bc plane": "over 50", "along b": "over 50"}, "electron_density_of_states_mass_mₑ": 30, "effective_density_of_conduction_states_at_300_K_per_cm3": 4.1e+21, "conduction_bottom_at": "zone-boundary point k = (0, 1, 0)", "distance_to_the_next_conduction_band_eV": 0.0, "hole_mass_mₑ": 2.8, "hole_masses_by_direction_mₑ": {"at 6° from c": 1.3, "along b": 4.0, "at 6° from the normal to the bc plane": 18}, "hole_density_of_states_mass_mₑ": 4.0, "effective_density_of_valence_states_at_300_K_per_cm3": 2e+20, "valence_top_at": "zone-boundary point k = (0, 1, 0)", "distance_to_the_next_valence_band_eV": 0.3}, "structure": {"cell": {"a": 7.477, "b": 9.842, "c": 8.045, "beta": 114.89}, "sites": [["K", "4e", 0, 0.3328, 0.25], ["Pa", "4a", 0, 0, 0], ["Ti", "4e", 0, 0.6857, 0.25], ["O", "4e", 0, 0.0677, 0.25], ["O", "8f", 0.0896, 0.2053, 0.6164], ["O", "8f", 0.193, 0.4275, 0.899]], "relaxed_in": "r²SCAN", "starting_structure": "a calculated one from the Alexandria database"}, "ground_state": {"method": "r²SCAN", "program": "dft", "energy_above_hull_meV_per_atom": 34, "magnetic_order": "none"}, "notes_on_the_results": {"notes": ["Electrons, whose edge lies at the zone-boundary point k = (0, 1, 0): 47.1 mₑ at 7° from c, 100 at 7° from the normal to the bc plane and 120 along b, with a harmonic mean of 77. Their density-of-states mass, with all bands and valleys, is 29.9 mₑ. At the edge's own wavevector, the next band lies 0.02 eV higher. Among the states within 0.1 eV of the edge, that vertical distance falls to zero."], "on_the_method": {"known_error": "We have no test on bands as narrow as its electrons', whose masses depend strongly on the functional, and whose real carriers often hop as small polarons."}}, "run_times": {"this_property": ["r²SCAN single point with band energies, 5 runs (16 atoms, 36 k-points): from 8 s (bands at 72 k-points) to 26 s (bands at 320 k-points) on 16 vCPUs (AMD EPYC), summing to 84 s.", "BoltzTraP2, band interpolation and Boltzmann transport (16 atoms, 11 bands, 542 irreducible k-points): 9 s on 4 vCPUs (AMD EPYC).", "Together these used 23 vCPU-minutes."]}}